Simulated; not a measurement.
{"material": "amorphous As₂₁Ge₅Te₇₄", "nominal_atomic_percent": {"As": 21.0, "Ge": 5.0, "Te": 74.0}, "how_its_cells_were_made": "A learned potential (a NEP) cooled 6 melts of about 100 atoms (starting temperature 1200 K) at 0.7 K/ps, under 0.3 GPa, and another, PET-MAD, annealed them. VASP, in r²SCAN+rVV10 without spin, then relaxed each glass's atoms and volume at 0 K. The melts were cooled under a load, which was chosen to bring six trial glasses near their measured densities. So fast a quench leaves more disorder than a real glass has, and the composition may really crystallise or unmix.", "cell": "Number 4 of 6. One cell's values scatter about the glass's.", "atoms_in_the_cell": {"As": 22, "Ge": 5, "Te": 76}, "structure": {"method": "A learned potential's quench, last relaxed in r²SCAN+rVV10 by our DFT code.", "cubic_cell_side_angstrom": 15.35, "positions_angstrom": {"As": [[4.84, 3.92, 4.63], [0.51, 9.76, 7.7], [2.02, 5.7, 2.41], [0.56, 9.35, 11.98], [5.16, 10.76, 2.28], [12.39, 14.48, 14.25], [1.08, 14.09, 12.09], [8.94, 0.56, 8.13], [10.78, 9.32, 1.35], [14.13, 14.42, 11.22], [10.63, 14.06, 8.46], [7.59, 12.01, 13.51], [0.64, 0.86, 7.91], [7.54, 3.3, 14.7], [6.13, 2.87, 9.69], [9.03, 0.8, 10.61], [11.0, 1.17, 13.83], [5.56, 5.51, 6.48], [10.66, 6.81, 4.38], [11.96, 2.39, 7.89], [1.03, 0.83, 13.57], [4.47, 5.57, 1.77]], "Ge": [[8.27, 9.66, 13.74], [12.78, 6.48, 7.57], [6.71, 9.98, 10.2], [8.93, 5.09, 1.89], [4.02, 3.41, 0.57]], "Te": [[7.2, 3.51, 7.27], [4.72, 7.89, 4.46], [8.03, 6.43, 3.97], [9.49, 11.95, 7.37], [12.23, 14.82, 6.51], [13.87, 11.19, 14.33], [2.14, 8.26, 3.33], [13.26, 6.12, 12.91], [10.78, 9.39, 3.99], [5.19, 2.88, 13.64], [2.27, 2.4, 11.78], [0.72, 11.2, 10.14], [4.97, 5.12, 10.3], [14.45, 2.8, 8.68], [7.3, 5.92, 15.18], [11.67, 13.83, 1.38], [11.35, 4.8, 8.94], [4.25, 7.09, 15.02], [2.57, 11.29, 2.12], [8.29, 3.31, 11.08], [9.73, 11.77, 1.13], [13.68, 8.18, 10.85], [14.71, 14.04, 8.63], [14.2, 2.26, 12.92], [7.26, 2.65, 1.99], [10.58, 6.61, 12.79], [0.36, 14.65, 1.27], [6.7, 14.61, 7.86], [13.37, 10.55, 6.97], [1.37, 7.33, 14.75], [13.79, 5.94, 5.17], [13.11, 3.25, 4.74], [8.59, 0.15, 14.26], [15.0, 6.75, 8.94], [9.05, 0.22, 1.64], [1.09, 12.19, 13.93], [13.43, 3.82, 15.11], [3.42, 8.62, 8.94], [10.89, 13.07, 12.65], [1.74, 11.31, 5.98], [14.08, 10.55, 1.68], [3.32, 13.21, 7.43], [13.14, 11.98, 11.14], [2.96, 14.9, 5.22], [8.83, 6.71, 8.32], [5.56, 10.46, 4.87], [5.5, 14.6, 10.99], [6.56, 14.25, 4.88], [10.19, 0.26, 4.75], [6.09, 13.2, 2.01], [6.85, 8.17, 12.13], [2.25, 4.3, 4.65], [10.34, 3.15, 4.65], [3.26, 0.59, 9.98], [1.46, 3.43, 0.24], [5.09, 1.78, 6.21], [11.58, 1.35, 10.33], [3.22, 13.96, 1.44], [4.64, 1.43, 2.14], [14.77, 7.88, 1.36], [11.22, 2.34, 0.81], [14.95, 9.13, 5.02], [2.45, 7.65, 11.35], [4.3, 11.04, 9.94], [8.84, 12.54, 4.77], [5.02, 11.52, 13.76], [3.46, 5.02, 8.01], [8.12, 9.05, 0.97], [0.23, 0.19, 5.37], [11.45, 6.15, 1.94], [4.46, 14.22, 13.69], [8.08, 12.11, 10.92], [10.79, 9.42, 13.08], [11.15, 8.54, 7.67], [7.19, 8.92, 7.87], [0.94, 1.72, 2.43]]}}, "density": {"method": "The volume that VASP's r²SCAN+rVV10 gave after the learned potential's quench.", "known_error": "It was about 4% under the measured density in 32 chalcogenide glasses and films.", "g_per_cm3": 5.38}, "thermal_conductivity": {"method": "Calculated by the harmonic theory of Allen and Feldman, in r²SCAN+rVV10 without spin, by our plane-wave PAW DFT code. That relaxed the cell's atoms again at its volume, to 0.003 eV/Å, and found its force constants by perturbation theory, at 300 eV and Γ. They were interpolated to 4×4×4 wavevectors. The long-ranged forces of the Born charges are left out in this cell, and the levels there are smeared by 0.05 eV. A mode's diffusivity sums its couplings to the others by the heat flux, and we gave that sum's delta function a Gaussian's standard deviation of 0.26 meV, which is four spacings of the lower half of the modes. The modes have Bose–Einstein statistics, and the structure is frozen at every temperature. Anharmonicity, the long free paths of sound waves, any electrons' heat and a film's interfaces are left out.", "known_error": "It usually reads low, and it failed its check on changes. For about 35 chalcogenide glasses and films at room temperature, it gave a median of about 0.75 of the measured value, and 0.6 to 1.15 for eight in ten. Most bulk selenides read about 0.7, as did Ge₂Sb₂Te₅, the best-measured film, while one laboratory's films and two Te-rich glasses mostly read high. It followed the changes among bulk Ge–Ga–Se glasses, but among like tellurides it did worse than assuming none. Other temperatures are unchecked, and many such glasses soften or crystallise below 600 K.", "cautions": ["Some of these results are doubtful; see the notes after them."], "at_300_k_w_per_m_k": 0.12, "along_x_y_and_z_at_300_k_w_per_m_k": [0.127, 0.136, 0.0969], "by_temperature_w_per_m_k": {"100 K": 0.114, "150 K": 0.118, "200 K": 0.119, "250 K": 0.12, "300 K": 0.12, "400 K": 0.12, "500 K": 0.12, "600 K": 0.121}, "notes_on_the_results": {"cautions": ["In this cell, some interpolated modes away from Γ are imaginary, and are left out.", "Its response to a field was very uneven, or off by over 10% by the program's estimate, so it was run again without the field."]}}, "run_times": ["r²SCAN+rVV10 relaxation, perturbation theory with a field and Allen–Feldman sums in our DFT code (103 atoms): 3,726 s on 16 vCPUs (AMD EPYC).", "r²SCAN+rVV10 relaxation, perturbation theory and Allen–Feldman sums in our DFT code (103 atoms): 3,967 s on 16 vCPUs (AMD EPYC)."]}